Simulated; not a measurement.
{"stack_from_the_bottom_up": "Ir(111) | 7 atomic planes of Ta-terminated WC-type TaN(0001) | Ir(111)", "subject": "The electrical resistance and the adhesion of a thin crystalline layer between two conductors, as at the floor of a via in a chip's wiring.", "series": ["Conductors on both sides of 7 atomic planes of Ta-terminated WC-type TaN(0001) (what changes is the conductor, and with it the match of the lattices)", "Liners between two crystals of Ir(111) (what changes is the liner, which is one sheet, a film of about 1 nm, or a few such films)"], "method": {"structure": "Plane-wave PAW r²SCAN in our DFT code, at 0 K, with a smooth cutoff centred on 570 eV and no spin–orbit coupling. The slab has 251 atoms and 101 Å², with vacuum beyond it and a dipole correction. Its crystals share one plane lattice, at which each bulk was relaxed along the normal. Each lead's outer planes keep that bulk's spacing, and the upper ones move as one block. The rest was relaxed with 8 k-points in the plane and 0.2 eV of Gaussian smearing, without spin.", "search": "The learned potentials PET-MAD-XS and PET-MAD proposed forms, in 360 relaxations and short anneals. Those varied each crystal's translation and twin, and the number of each lead's atoms at its face (by whole formula units), which come from or go to its bulk. 2 of 2 independent searches ended within 0.01 J/m² of PET-MAD's lowest. r²SCAN relaxed 6 forms, and the lowest that kept both leads' crystals whole is given. The faces, their terminations and orientation, and the repeat were chosen, and not searched. The interfaces were kept sharp, so mixing and reaction weren't tried.", "resistance": "Landauer transmission at zero bias between two semi-infinite perfect crystals, from plane-wave PAW DFT in our DFT code, in r²SCAN, PBEsol and LAK (the meta-GGA of Lebeda, Aschebrock and Kümmel), all on one structure. The junction's potential comes from a slab of 411 atoms, with about 15 Å or more of each crystal, k-points that span 38 Å or more, a Gaussian smearing of 0.1 eV and no search for lower electronic states. Each crystal's potential comes from a bulk run of its own. The plane waves fade out smoothly around 570 eV in r²SCAN, 480 eV in PBEsol and 570 eV in LAK. The conductance per area, G, is averaged over the electrons' energies at 300 K, with the atoms at rest, and is summed over 406 inequivalent k-points in r²SCAN, which the program refined. With G₁ and G₂ the perfect crystals' ballistic conductances, the specific resistance is 1/G − (1/G₁ + 1/G₂)/2, a formula that takes the arriving electrons' directions to be randomised. 1 fΩ m² is 10⁻¹⁵ Ω m².", "adhesion": "The work of adhesion parts two materials. A bare lead is left with a perfect, pure face, for which any atoms come from or go to its bulk, and a film stays on its other side. The stack has the same layers from both ends, so only its upper side was parted. Each half keeps the stack's plane lattice, and was shaken and relaxed by r²SCAN, with no search for reconstructions. The energies are single points with 16 k-points and 0.15 eV of smearing, extrapolated to none, each with a search for lower electronic states, which tries other magnetic orders in r²SCAN only. PBEsol and RPBE use r²SCAN's structures, scaled evenly to their own mean volume of the two leads."}, "checks_and_errors": {"resistance": "This method missed its lab check. On sharp joins of 27 pairs of elemental metals, the main method differed from the resistances measured in cold, mostly sputtered multilayers by a factor of 1.8 on average, with 16 too high, and several off by over threefold. A magnet counted by a quarter of the sum of its two spins' resistances. Without the 4 pairs that mix most in those samples the mean factor was 1.6. Where two pairs' measurements differ by over 75%, it ordered them rightly 83% of the time. Through a layer of h-BN it was many orders of magnitude under the one measurement, whose transferred sheet may not have been in clean contact. We found no usable measurement for a conducting liner, a residue or a compound's join. As a second code, SIESTA with TBtrans repeated 88 of our smaller junctions in PBEsol, on the same structures and by the same formula. Of those, 53 had a liner or residue, and 81 were drawn at random. It gave no result on 2 more. It hadn't finished 2 more. Our DFT code's whole resistance differed from SIESTA's by a median 1.9%, and by at most 17%.", "adhesion": "Works of adhesion missed our lab check, on 12 similar pairs, nearly all with Cu. Clean cells at 0 K differed from the measurements, most of which were made hot, by 99% of their size on average (10 too high).", "our_tests_of_these_stacks": "In 12 stacks, longer leads with refined k-points moved the resistance by under 4%, but by 9% through graphene. In eight, denser k-points moved the work by under 1%. Relaxing 4 Å more of each lead moved the work by up to 3%, and the resistance by up to 4% in six joins and by 5, 9 and 21% through three crystalline films. In 11 such stacks drawn at random, a search of twice the effort from another seed found a form over 0.01 J/m² lower once, by 0.08 J/m². The match matters more: Mo(001) | TiN(001) | Mo(001) had about three times the resistance and twice the adhesion with Mo[100] along TiN[110], atom for atom, as with their cube axes aligned, at 8:9 cells.", "limits": "The film has no vacancies or grain boundaries, and its atoms are at rest, so it lacks a real film's own resistivity, and its resistance needn't rise with its thickness. A real liner is often amorphous, off its formula or oxidised. A small repeat has no widely spaced misfit dislocations, and fixes the crystals' orientation and strain."}, "layers_in_r²SCAN": {"lower Ir": {"crystal": "fcc", "surface_cells": 16, "principal_strains_in_the_plane_percent": [-0.9, -0.9], "strain_along_the_normal_percent": 0.5}, "TaN": {"crystal": "WC type", "surface_cells": 13, "principal_strains_in_the_plane_percent": [1.8, 1.8], "height_from_its_lowest_atom_to_its_highest_A": 8.66, "mean_and_largest_distance_of_an_atom_from_its_crystal's_site_A": [0.04, 0.14], "least_angle_between_its_closest_rows_of_metal_atoms_and_those_of_the_crystal_below_deg": 14}, "upper Ir": {"crystal": "fcc", "surface_cells": 16, "principal_strains_in_the_plane_percent": [-0.9, -0.9], "strain_along_the_normal_percent": 0.5, "least_angle_between_its_closest_rows_of_metal_atoms_and_those_of_the_crystal_below_deg": 14, "orientation": "the lower lead's, turned by 180° about the normal"}, "atoms_added_to_the_lower_and_the_upper_lead's_perfect_face": [0, 0]}, "resistance": {"by_method": {"r²SCAN": {"specific_resistance_fOhm_m2": 52.6, "conductance_per_fOhm_m2": 0.01884, "perfect_crystal's_ballistic_conductance_per_fOhm_m2": 1.92, "percent_of_channels_reflected": 99.0, "program's_estimate_of_the_k_sum's_error_in_the_conductance_percent": 0.9}, "PBEsol": {"specific_resistance_fOhm_m2": 45.6, "conductance_per_fOhm_m2": 0.0217, "perfect_crystal's_ballistic_conductance_per_fOhm_m2": 1.95, "percent_of_channels_reflected": 98.9, "program's_estimate_of_the_k_sum's_error_in_the_conductance_percent": 0.8}, "LAK": {"specific_resistance_fOhm_m2": 54.8, "conductance_per_fOhm_m2": 0.01809, "perfect_crystal's_ballistic_conductance_per_fOhm_m2": 1.89, "percent_of_channels_reflected": 99.0, "program's_estimate_of_the_k_sum's_error_in_the_conductance_percent": 1.0}, "PBEsol+SOC": {"no_result": "It ran out of memory."}}, "range_across_methods_as_percent_of_their_mean": 18.0, "what_it_adds_to_a_via_of_10_by_10_nm_in_r²SCAN_ohm": 526}, "adhesion": {"TaN | upper Ir": {"work_of_adhesion_J_m2": {"r²SCAN": 6.02, "PBEsol": 6.17, "RPBE": 5.21}, "work_functions_of_the_parted_faces_in_r²SCAN_eV": {"lower half": 5.07, "upper half": 5.58}}}, "with_copper_for_comparison": {"Cu(111) | 7 atomic planes of Ta-terminated WC-type TaN(0001) | Cu(111)": {"specific_resistance_fOhm_m2": {"r²SCAN": 188, "PBEsol": 101, "LAK": 342}, "work_of_adhesion_J_m2": {"r²SCAN": 3.85, "PBEsol": 4.03, "RPBE": 3.15}}}, "bonds_and_charges_in_r²SCAN": {"lower Ir | TaN": {"spacing_of_the_two_first_layers_A": 2.28, "their_ranges_of_heights_A": [0.3, 0.04], "pairs_of_the_two_materials": {"Ir-N": {"shortest_A": 3.65}, "Ir-Ta": {"shortest_A": 2.51, "within_3.43_A": {"per_nm2": 41.7, "mean_A": 2.84}}}, "atoms_at_the_interface": {"lower Ir": {"Ir": {"atoms": 16, "mean_bader_charge_e": -0.44}}, "TaN": {"Ta": {"atoms": 13, "mean_bader_charge_e": 1.38}}}}, "TaN | upper Ir": {"spacing_of_the_two_first_layers_A": 2.28, "their_ranges_of_heights_A": [0.04, 0.3], "pairs_of_the_two_materials": {"N-Ir": {"shortest_A": 3.65}, "Ta-Ir": {"shortest_A": 2.51, "within_3.43_A": {"per_nm2": 41.7, "mean_A": 2.84}}}, "atoms_at_the_interface": {"TaN": {"Ta": {"atoms": 13, "mean_bader_charge_e": 1.38}}, "upper Ir": {"Ir": {"atoms": 16, "mean_bader_charge_e": -0.44}}}}, "the leads' deeper relaxed planes": {"lower Ir": {"Ir": {"atoms": 32, "mean_bader_charge_e": 0.0}}, "upper Ir": {"Ir": {"atoms": 32, "mean_bader_charge_e": 0.0}}}, "net_bader_charge_e_per_nm2": {"lower Ir": -7.2, "TaN": 14.3, "upper Ir": -7.2}}, "notes": ["In r²SCAN and LAK: under 1% of the channels pass, so this is tunnelling, for which the method gives only trends and orders of magnitude.", "r²SCAN found moments of up to 0.4 μB in the lower half, counting the slab's far faces. The other methods' single points lost them, so those moments may be an artefact of r²SCAN."], "structure": {"about": "The relaxed slab. Its first 32 atoms and its next 32 are perfect crystal, which the lower and the upper lead continue.", "cell_A": [[10.7794, 0.0, 0.0], [-5.3897, 9.3352, 0.0], [0.0, 0.0, 45.0]], "atoms_A": [["Ir", 5.39, 3.112, 8.73], ["Ir", 4.042, 5.446, 8.73], ["Ir", 2.695, 7.779, 8.73], ["Ir", 6.737, 0.778, 8.73], ["Ir", 8.085, 3.112, 8.73], ["Ir", 6.737, 5.446, 8.73], ["Ir", 5.39, 7.779, 8.73], ["Ir", 9.432, 0.778, 8.73], ["Ir", 0.0, 3.112, 8.73], ["Ir", -1.347, 5.446, 8.73], ["Ir", -2.695, 7.779, 8.73], ["Ir", 1.347, 0.778, 8.73], ["Ir", 2.695, 3.112, 8.73], ["Ir", 1.347, 5.446, 8.73], ["Ir", 0.0, 7.779, 8.73], ["Ir", 4.042, 0.778, 8.73], ["Ir", 4.042, 3.89, 6.5], ["Ir", 2.695, 6.223, 6.5], ["Ir", 1.347, 8.557, 6.5], ["Ir", 5.39, 1.556, 6.5], ["Ir", 6.737, 3.89, 6.5], ["Ir", 5.39, 6.223, 6.5], ["Ir", 4.042, 8.557, 6.5], ["Ir", 8.085, 1.556, 6.5], ["Ir", -1.347, 3.89, 6.5], ["Ir", -2.695, 6.223, 6.5], ["Ir", -4.042, 8.557, 6.5], ["Ir", 0.0, 1.556, 6.5], ["Ir", 1.347, 3.89, 6.5], ["Ir", 0.0, 6.223, 6.5], ["Ir", -1.347, 8.557, 6.5], ["Ir", 2.695, 1.556, 6.5], ["Ir", 1.235, 8.146, 35.367], ["Ir", 2.582, 5.813, 35.367], ["Ir", 3.93, 3.479, 35.367], ["Ir", 5.277, 1.145, 35.367], ["Ir", -1.46, 8.146, 35.367], ["Ir", -0.112, 5.813, 35.367], ["Ir", 1.235, 3.479, 35.367], ["Ir", 2.582, 1.145, 35.367], ["Ir", -4.155, 8.146, 35.367], ["Ir", -2.807, 5.813, 35.367], ["Ir", -1.46, 3.479, 35.367], ["Ir", -0.112, 1.145, 35.367], ["Ir", 3.93, 8.146, 35.367], ["Ir", 5.277, 5.813, 35.367], ["Ir", 6.625, 3.479, 35.367], ["Ir", 7.972, 1.145, 35.367], ["Ir", -0.112, 8.924, 37.597], ["Ir", 1.235, 6.591, 37.597], ["Ir", 2.582, 4.257, 37.597], ["Ir", 3.93, 1.923, 37.597], ["Ir", -2.807, 8.924, 37.597], ["Ir", -1.46, 6.591, 37.597], ["Ir", -0.112, 4.257, 37.597], ["Ir", 1.235, 1.923, 37.597], ["Ir", 5.277, 8.924, 37.597], ["Ir", 6.625, 6.591, 37.597], ["Ir", 7.972, 4.257, 37.597], ["Ir", 9.32, 1.923, 37.597], ["Ir", 2.582, 8.924, 37.597], ["Ir", 3.93, 6.591, 37.597], ["Ir", 5.277, 4.257, 37.597], ["Ir", 6.625, 1.923, 37.597], ["Ir", 9.403, 0.752, 15.481], ["Ir", 8.182, 3.117, 15.435], ["Ir", 6.811, 5.387, 15.296], ["Ir", 5.344, 7.689, 15.435], ["Ir", 1.232, 0.796, 15.49], ["Ir", 0.023, 3.265, 15.519], ["Ir", -1.333, 5.54, 15.296], ["Ir", -2.783, 7.746, 15.292], ["Ir", 3.895, 0.724, 15.516], ["Ir", 2.692, 3.111, 15.589], ["Ir", 1.421, 5.536, 15.495], ["Ir", -0.055, 7.866, 15.432], ["Ir", 6.774, 0.77, 15.483], ["Ir", 5.429, 3.004, 15.494], ["Ir", 4.162, 5.346, 15.518], ["Ir", 2.685, 7.819, 15.48], ["Ir", 8.102, 1.557, 13.188], ["Ir", 6.748, 3.841, 13.147], ["Ir", 5.4, 6.175, 13.15], ["Ir", 4.031, 8.539, 13.189], ["Ir", 0.001, 1.585, 13.179], ["Ir", -1.314, 3.923, 13.151], ["Ir", -2.695, 6.222, 13.087], ["Ir", -4.094, 8.57, 13.146], ["Ir", 2.666, 1.569, 13.183], ["Ir", 1.37, 3.906, 13.183], ["Ir", 0.035, 6.259, 13.147], ["Ir", -1.395, 8.572, 13.15], ["Ir", 5.361, 1.544, 13.179], ["Ir", 4.044, 3.86, 13.183], ["Ir", 2.718, 6.206, 13.178], ["Ir", 1.335, 8.573, 13.19], ["Ir", 6.739, 2.316, 10.942], ["Ir", 5.393, 4.646, 10.936], ["Ir", 4.045, 6.995, 10.939], ["Ir", 8.084, -0.001, 10.951], ["Ir", -1.345, 2.339, 10.939], ["Ir", -2.689, 4.66, 10.924], ["Ir", -4.052, 7.001, 10.924], ["Ir", 10.762, 0.007, 10.942], ["Ir", 1.341, 2.342, 10.943], ["Ir", 0.017, 4.681, 10.937], ["Ir", -1.343, 7.011, 10.924], ["Ir", 2.674, 0.008, 10.937], ["Ir", 4.037, 2.325, 10.943], ["Ir", 2.704, 4.667, 10.942], ["Ir", 1.362, 7.012, 10.942], ["Ir", 5.384, 0.0, 10.939], ["Ta", -0.614, 2.09, 17.732], ["Ta", 7.153, 2.905, 17.729], ["Ta", 4.288, 3.645, 17.76], ["Ta", 1.422, 4.228, 17.761], ["Ta", -1.493, 4.896, 17.723], ["Ta", 6.319, 5.835, 17.721], ["Ta", 3.448, 6.476, 17.729], ["Ta", 0.628, 7.076, 17.727], ["Ta", -2.164, 7.935, 17.722], ["Ta", 5.663, 8.683, 17.727], ["Ta", 8.074, -0.002, 17.736], ["Ta", 5.22, 0.763, 17.733], ["Ta", 2.35, 1.456, 17.76], ["N", -0.22, 3.798, 19.216], ["N", 7.626, 4.555, 19.178], ["N", 4.734, 5.281, 19.214], ["N", 1.857, 5.951, 19.219], ["N", -1.038, 6.664, 19.177], ["N", -3.921, 7.444, 19.174], ["N", 3.937, 8.146, 19.179], ["N", 1.03, 8.842, 19.183], ["N", 3.544, 0.25, 19.217], ["N", 0.639, 0.974, 19.219], ["N", 8.478, 1.676, 19.182], ["N", 5.561, 2.404, 19.222], ["N", 2.687, 3.11, 19.242], ["Ta", -0.636, 2.152, 20.614], ["Ta", 7.237, 2.873, 20.611], ["Ta", 4.342, 3.593, 20.632], ["Ta", 1.439, 4.302, 20.631], ["Ta", -1.468, 5.019, 20.607], ["Ta", 6.416, 5.75, 20.602], ["Ta", 3.517, 6.465, 20.609], ["Ta", 0.612, 7.168, 20.608], ["Ta", -2.283, 7.894, 20.605], ["Ta", 5.596, 8.623, 20.603], ["Ta", 8.074, -0.003, 20.6], ["Ta", 5.175, 0.711, 20.618], ["Ta", 2.278, 1.436, 20.632], ["N", -0.221, 3.829, 22.058], ["N", 7.658, 4.544, 22.048], ["N", 4.765, 5.266, 22.05], ["N", 1.856, 5.982, 22.05], ["N", -1.05, 6.696, 22.048], ["N", -3.944, 7.42, 22.04], ["N", 3.932, 8.139, 22.03], ["N", 1.022, 8.849, 22.041], ["N", 3.516, 0.234, 22.06], ["N", 0.614, 0.962, 22.051], ["N", 8.486, 1.674, 22.041], ["N", 5.587, 2.387, 22.06], ["N", 2.69, 3.112, 22.071], ["Ta", -0.632, 2.157, 23.486], ["Ta", 7.245, 2.86, 23.488], ["Ta", 4.353, 3.586, 23.503], ["Ta", 1.449, 4.312, 23.497], ["Ta", -1.462, 5.024, 23.49], ["Ta", 6.421, 5.741, 23.482], ["Ta", 3.522, 6.462, 23.472], ["Ta", 0.608, 7.176, 23.483], ["Ta", -2.298, 7.9, 23.487], ["Ta", 5.586, 8.622, 23.47], ["Ta", 8.072, -0.007, 23.468], ["Ta", 5.167, 0.709, 23.497], ["Ta", 2.27, 1.442, 23.503], ["N", -0.211, 3.838, 24.916], ["N", 7.665, 4.535, 24.913], ["N", 4.789, 5.278, 24.886], ["N", 1.882, 6.0, 24.881], ["N", -1.058, 6.701, 24.912], ["N", -3.975, 7.431, 24.878], ["N", 3.93, 8.138, 24.858], ["N", 1.024, 8.822, 24.883], ["N", 3.481, 0.244, 24.925], ["N", 0.586, 0.974, 24.887], ["N", 8.49, 1.644, 24.878], ["N", 5.597, 2.355, 24.925], ["N", 2.712, 3.135, 24.93], ["Ta", -0.698, 2.17, 26.368], ["Ta", 7.263, 2.771, 26.37], ["Ta", 4.471, 3.625, 26.381], ["Ta", 1.518, 4.374, 26.373], ["Ta", -1.461, 5.026, 26.359], ["Ta", 6.463, 5.79, 26.366], ["Ta", 3.593, 6.484, 26.34], ["Ta", 0.631, 7.115, 26.366], ["Ta", -2.382, 7.928, 26.369], ["Ta", 5.53, 8.673, 26.34], ["Ta", 2.664, 9.257, 26.338], ["Ta", 5.144, 0.585, 26.378], ["Ta", 2.172, 1.526, 26.382], ["Ir", 5.132, 5.758, 28.582], ["Ir", 6.571, 3.563, 28.664], ["Ir", 8.046, 1.234, 28.603], ["Ir", 3.928, 8.144, 28.51], ["Ir", 2.466, 5.832, 28.607], ["Ir", 3.84, 3.447, 28.807], ["Ir", 5.289, 1.24, 28.803], ["Ir", 1.258, 8.301, 28.576], ["Ir", -0.142, 5.787, 28.618], ["Ir", 1.188, 3.388, 28.666], ["Ir", 2.654, 1.089, 28.81], ["Ir", -1.364, 8.154, 28.665], ["Ir", -2.77, 5.804, 28.615], ["Ir", -1.47, 3.517, 28.616], ["Ir", 0.006, 1.045, 28.582], ["Ir", -4.112, 8.04, 28.608], ["Ir", 3.901, 6.603, 30.915], ["Ir", 5.23, 4.271, 30.948], ["Ir", 6.659, 1.958, 30.95], ["Ir", 2.604, 8.941, 30.915], ["Ir", 1.236, 6.619, 30.92], ["Ir", 2.531, 4.27, 30.953], ["Ir", 3.929, 1.923, 31.013], ["Ir", -0.079, 8.958, 30.947], ["Ir", -1.442, 6.592, 30.91], ["Ir", -0.124, 4.239, 30.909], ["Ir", 1.244, 1.875, 30.95], ["Ir", -2.796, 8.876, 30.953], ["Ir", 6.597, 6.579, 30.919], ["Ir", 7.96, 4.272, 30.908], ["Ir", 9.342, 1.905, 30.92], ["Ir", 5.279, 8.894, 30.916], ["Ir", 2.577, 7.377, 33.155], ["Ir", 3.909, 5.043, 33.161], ["Ir", 5.282, 2.711, 33.173], ["Ir", 6.642, 0.381, 33.161], ["Ir", -0.11, 7.374, 33.158], ["Ir", 1.218, 5.042, 33.156], ["Ir", 2.572, 2.701, 33.174], ["Ir", 3.936, 0.36, 33.173], ["Ir", -2.805, 7.351, 33.156], ["Ir", -1.461, 5.034, 33.147], ["Ir", -0.11, 2.695, 33.159], ["Ir", 1.238, 0.345, 33.162], ["Ir", 5.273, 7.359, 33.154], ["Ir", 6.619, 5.035, 33.158], ["Ir", 7.986, 2.711, 33.155], ["Ir", 9.329, 0.366, 33.155]]}, "run_times": ["r²SCAN relaxation of a bulk crystal, in our DFT code (1 atoms): 6 s on 8 vCPUs (AMD EPYC).", "r²SCAN relaxation of a bulk crystal, in our DFT code (2 atoms): 12 s on 16 vCPUs (AMD EPYC).", "r²SCAN relaxation of the bulk crystals on their common plane lattice, in our DFT code (1 atoms): 29 s on 16 vCPUs (AMD EPYC).", "search for the stack's forms with the learned potentials PET-MAD-XS and PET-MAD, 2 runs (251 atoms): 1,559 to 1,800 s each on 16 vCPUs (AMD EPYC).", "r²SCAN relaxation of the stack, in our DFT code, 6 runs (248 to 251 atoms): 76 to 212 s each on one H200.", "r²SCAN single point of a strained bulk crystal, in our DFT code (1 atoms): 30 s on 16 vCPUs (AMD EPYC).", "r²SCAN single point, in our DFT code, 2 runs (171 to 251 atoms): 490 to 533 s each on one H200.", "r²SCAN relaxation of one of the parted halves, in our DFT code, 2 runs (80 to 171 atoms): 13 to 43 s each on one H200.", "PBEsol relaxation of a bulk crystal, in our DFT code (1 atoms): 5 s on 8 vCPUs (AMD EPYC).", "PBEsol single point, in our DFT code, 3 runs (80 to 251 atoms): 36 to 130 s each on one H200.", "RPBE relaxation of a bulk crystal, in our DFT code (1 atoms): 5 s on 8 vCPUs (AMD EPYC).", "RPBE single point, in our DFT code, 3 runs (80 to 251 atoms): 33 to 131 s each on one H200.", "r²SCAN single point, in our DFT code (80 atoms): 197 s on one H100.", "r²SCAN transmission in our DFT code, 2 runs (411 atoms): 322 to 1,076 s each on one H200.", "PBEsol transmission in our DFT code, 2 runs (411 atoms): 231 to 901 s each on one H200.", "LAK transmission in our DFT code, 2 runs (411 atoms): 300 to 1,043 s each on one H200.", "transmission in our DFT code, with no result as it ran out of memory: 49 s on one H200.", "PBEsol+SOC transmission in our DFT code, in which at least one calculation stopped for want of memory, 2 runs: 6 to 7 s each on 32 vCPUs (AMD EPYC, Intel Xeon)."]}